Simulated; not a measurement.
{"formula": "IrAuZn2", "space_group": "I4/mmm", "property": "orbital make-up of the electronic states", "method": {"name": "r²SCAN, with Löwdin's projections of the states", "program": "our DFT code", "known_error": "In our tests on 61 crystals, our DFT code and VASP agreed within 0.05 eV on a centre and 1 point on a share nine times in ten, but another choice of orbitals often changes a share by 10 to 60% of itself, and typically moves a centre by 0.1 eV, or by 0.3 for an early metal's d and 0.7 for a metal's p."}, "notes": ["Our DFT code projects the states on free atoms' orbitals, made orthogonal by Löwdin's method, and our own script averages over energy, so counts and shares are approximate.", "A shell's centre is the mean energy of the middle 80% of its filled states, over all its element's atoms, and its marks are the means around their 10% and 90% points. Its count includes its share of the bonds, so a formally empty shell has one too.", "In our tests against measurement (in arXiv:1505.05245 and arXiv:2007.11150), r²SCAN put the d states of Zn and Cd 1.6 to 3.2 eV too high.", "Energies are from the Fermi level, and states are counted down to −12 eV, or −17 for Zn 3d. A shell may have gaps between its marks, so its centre is a mean and needn't be a level. Weight in a distant band can pull a mark far out, and the centre too.", "Densities of states are of both spins, and are converged to about 5%, except beside narrow peaks and in dips. Those at the Fermi level are averaged over about 0.1 eV, so beside a steep edge they take in its tail.", "These states are calculated without spin–orbit coupling, which would split Au 5d and Ir 5d."], "caution": "Some of these results are doubtful; see the notes after them.", "values": {"filled_shells": {"Ir 5d": {"electrons_per_atom": 8.6, "centre_eV": -2.29, "lower_mark_eV": -5.8, "upper_mark_eV": -1.0}, "Au 5d": {"electrons_per_atom": 9.7, "centre_eV": -5.38, "lower_mark_eV": -7.5, "upper_mark_eV": -3.2}, "Zn 3d": {"electrons_per_atom": 10.0, "centre_eV": -7.48, "lower_mark_eV": -8.0, "upper_mark_eV": -6.3}}, "states_at_the_fermi_level_per_eV_per_atom": 0.25, "mean_states_per_eV_per_atom_in_ranges_from_the_fermi_level": {"−1.5 to 0 eV": 0.54, "−0.3 to 0 eV": 0.27, "0 to 0.3 eV": 0.22, "0 to 1.5 eV": 0.28}, "shares_at_the_fermi_level_percent": {"Ir 5d": 43, "Au 5d": 7, "Zn 3d": 2, "the rest": 48}, "states_at_the_fermi_level_per_eV_per_atom_of_its_element": {"Ir 5d": 0.43, "Au 5d": 0.067, "Zn 3d": 0.009}}, "structure": {"cell": {"a": 4.055, "c": 7.016}, "sites": [["Ir", "2a", 0, 0, 0], ["Au", "2b", 0, 0, 0.5], ["Zn", "4d", 0, 0.5, 0.25]], "relaxed_in": "r²SCAN", "starting_structure": "a calculated one from the Alexandria database"}, "ground_state": {"method": "r²SCAN", "program": "our DFT code", "energy_above_hull_meV_per_atom": 33, "magnetic_order": "none"}, "notes_on_the_results": {"notes": ["Within 1.5 eV of the Fermi level the density of states, per eV and atom and averaged over about 0.1 eV, is highest (1.50) at the lower end of that range. Within 1.5 eV of the Fermi level it is lowest (0.21) at +0.35 eV.", "The rest of the states lies in shells that aren't named, such as most elements' outer s, or in no orbital, as between the atoms. At the Fermi level it is so large that the named shells are a poor description. Most metals' empty p shells aren't projected on, so their neighbours' counts and shares take in part of that weight.", "The remaining notes are on the crystal's structure and ground state.", "Another structure of this formula, one from Alexandria in space group P4/mmm, lies 26 meV per atom below the crystal."]}, "run_times": {"this_property": ["Our DFT code, r²SCAN single point with density of states (4 atoms, 10×10×10 k-mesh, 19×19×19 k-mesh for the density of states): 43 s on 4 vCPUs (Intel Xeon)."]}}